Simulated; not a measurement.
{"title": "Later ligand exchange, on hydroxylated monoclinic ZrO₂(001), with 7.5 bridging OH per nm²: first ZrCp(NMe₂)₃ binds at O–H and loses NMe₂ as HNMe₂; and in this step the grafted group loses NMe₂ as HNMe₂ to another O–H", "sort": "later ligand exchange", "process": "Steps of this sort occur in a precursor's half-cycle of atomic layer deposition. These molecules and this surface are one of many combinations that were calculated for comparison, and need not be a working process.", "equation": "O–H* + O–Zr(C₅H₅)(NMe₂)₂* → (O)₂Zr(C₅H₅)(NMe₂)* + HNMe₂", "notation": "A star marks what is bound to the surface. The atoms before a grafted atom count the surface's hydrogens that its ligands have taken, and it may be bonded to more. Cp is cyclopentadienyl and NMe₂ is dimethylamido.", "surface": "hydroxylated monoclinic ZrO₂(001), with 7.5 bridging OH per nm², carrying the product of O–H* + ZrCp(NMe₂)₃ → O–Zr(C₅H₅)(NMe₂)₂* + HNMe₂. Its Zr atom is bonded to two O and one OH of the face's own", "molecules": ["ZrCp(NMe₂)₃, (cyclopentadienyl)tris(dimethylamido)zirconium", "HNMe₂, dimethylamine"], "series": [{"series": "on several surfaces: first ZrCp(NMe₂)₃ binds at X–H and loses NMe₂ as HNMe₂; and in this step the grafted group loses NMe₂ as HNMe₂ to another X–H", "what_changes": "the surface", "here": "hydroxylated monoclinic ZrO₂(001), with 7.5 bridging OH per nm²"}, {"series": "on hydroxylated monoclinic ZrO₂(001), with 7.5 bridging OH per nm²: first M(C₅H₅)(NMe₂)₃ binds at O–H and loses NMe₂ as HNMe₂; and in this step the grafted group loses NMe₂ as HNMe₂ to another O–H", "what_changes": "the central atom M", "here": "Zr"}, {"series": "on hydroxylated monoclinic ZrO₂(001), with 7.5 bridging OH per nm²: first a precursor of Zr binds at O–H and loses NMe₂ as HNMe₂; and in this step the grafted group loses NMe₂ as HNMe₂ to another O–H", "what_changes": "the rest of the precursor", "here": "ZrCp(NMe₂)₃"}, {"series": "on hydroxylated monoclinic ZrO₂(001), with 7.5 bridging OH per nm²: ZrCp(NMe₂)₃ loses one NMe₂ after another, the first as it arrives from the gas", "what_changes": "the number of ligands already lost", "here": 1}], "method": {"slab": "The slab was cut from the bulk crystal, with 4 trilayers, of which the lowest is held. Water was split on it, at places that were sought with the learned potential PET-MAD and ranked in r²SCAN+rVV10. Its back has the same ending, which is held too. The cell has r²SCAN+rVV10's own lattice constants. For this record DFT relaxed all but the 36 held atoms of the slab's 148 (Zr₃₃C₉H₃₂N₂O₇₂), in a periodic cell of 10.26 by 10.46 Å at 90° (1.07 nm²) that is 27.5 Å high. Any DFT that went into making the slab beforehand, as for its lattice constants, was done in our DFT code, another plane-wave PAW code.", "dft": "Plane-wave PAW DFT in VASP 6.6.1, with a cutoff of 500 eV, the Γ point alone, Gaussian smearing of 0.01 eV and a dipole correction. Each gas is one molecule in a box, at the same cutoff. The PAW datasets are VASP's C_GW_new, H_GW, N_GW_new, O_GW_new and Zr_sv_GW, whose projectors are applied in real space on slabs. Structures were converged on r²SCAN+rVV10's own forces, to 0.03 eV/Å unless a doubt says otherwise, by our optimiser, in which a learned potential only chooses the next point. Each energy is then a single point from a fresh start, with its total moment held at a whole number. Where a closed shell on a slab had orbitals that polarise easily, or a narrow gap, a start with opposed moments was tried too, and a triplet if that won, if the gap was narrow or, in r²SCAN+rVV10, if one atom had filled and empty levels close together. A molecule with a small gap was tried at other total moments. Other methods began from r²SCAN+rVV10's moments, and on a slab kept an open shell's total. The lowest state is given, and that search can miss a lower one. The values in HSE06-D3(BJ), rev-vdW-DF2 and RPBE are such single points on r²SCAN+rVV10's structures, and not those methods' own minima or saddles. RPBE has no dispersion term, so can put a state that dispersion binds, as it does a large adsorbed molecule, far too high. Short launches in RPBE start each run, seed its spins, and print the charges of r²SCAN+rVV10's orbitals, which they then hold still. Their energies and forces, of which VASP can warn, aren't used.", "search": "Paths were searched with the potential PET-MAD (PET-MAD-S 1.6, learned from r²SCAN without spin), with D3(BJ) added. From 24 choices of reacting atoms it relaxed 211 poses with the bonds half made, tried to climb from 32 of them to saddles, and drove the bonds from 20 other starts, and found 23 paths, repeats included. The choices were of these sorts: at an OH bonded to three Zr, with that group's own hydrogen; at an OH bonded to two Zr, with that group's own hydrogen; at an OH bonded to two Zr, with the proton of a neighbour, an OH bonded to two Zr; at an OH bonded to three Zr, with the proton of a neighbour, an OH bonded to two Zr; at an O atom bonded to three Zr, with the proton of a neighbour, an OH bonded to two Zr; at an O atom bonded to two Zr, with the proton of a neighbour, an OH bonded to two Zr; with the proton of an OH bonded to two Zr, the Zr keeping the bonds that it has. A second learned potential made 177 further searches for saddles. 5 of the lowest paths were then tried in DFT. The record gives one that runs downhill from the gas if there is one, and otherwise the lowest, preferring those without side reactions. A lower path, or another reaction altogether, may exist.", "zero_point_terms": "They are harmonic, from the vibrations of 15 atoms at and around the reacting bonds, with all the others held. Each is for r²SCAN+rVV10's own states, and needn't suit a method whose value is between others. DFT's are from central differences of 0.03 Å, which soften the turning of an X–H, so that a free H₂'s or HF's reads up to about 200i cm⁻¹. "}, "known_errors": ["This sort of step missed our check against measurements. Against 4 measured apparent activation energies, of silanes with silica's OH and of water with Al–CH₃, with zero-point terms added, r²SCAN+rVV10 was off by 0.27 eV on average (31% of their mean size), and too low in 2. On the same structures the error was 0.26 eV (30%) in HSE06-D3(BJ), 0.28 eV (33%) in rev-vdW-DF2, 0.48 eV (56%) in RPBE. Of 5 differences over 0.3 eV between those cases, r²SCAN+rVV10 had the right sign in 3, and was off by 0.45 eV (55%) on average. One reference was measured in supercritical CO₂, and one is our slope through two measured rates. No barrier of a metal precursor, or on a nitride, was checked. As a rough test of energies, one molecule's ligand exchanges in r²SCAN+rVV10 released this share of a whole cycle's measured heat, which includes the film's condensation: 72% for Al₂O₃. These checks, and any counts of repeated searches, are from calculations in our DFT code, another code. On our DFT code's structures for 81 cases, VASP's barriers and energies differed from that code's by a mean 0.016 eV in r²SCAN+rVV10 (1.4% of their mean size), by 0.009 eV or less in HSE06-D3(BJ) and RPBE (under 1%), and by 0.031 eV in rev-vdW-DF2 (3%). In the 38 quickest of 64 cases that were repeated whole, r²SCAN+rVV10's values differed by a median 0.013 eV (1%). But three of those searches ended with another path or site, and had values up to fourfold, or 1.5 eV, apart.", "In 97 random steps of this kind, searched with one potential, a second search with twice the tries found a path more than 0.1 eV lower, or one with no barrier, in 16, where barriers averaged 0.9 eV. Three slower ones hadn't ended, and neither search can find a mechanism that wasn't among its routes.", "In our DFT code, a finer k-mesh moved barriers and reaction energies by under 0.01 eV on average (under 1%), and by 0.17 eV at most.", "Energies are electronic ones, extrapolated to no smearing, with no zero-point, thermal or entropy terms and no spin–orbit coupling. They hold for this slab and coverage, and the slab's size wasn't varied for this case."], "reacting_bonds": {"site_and_mechanism": "at an OH bonded to three Zr, with that group's own hydrogen", "bonds_to_form": ["H116–N132"], "bonds_to_break": ["O113–H116"], "bonds_free_to_break_or_stay": ["Zr99–N132", "Zr120–N132"]}, "outcome": "No saddle was found, and the barrier is unknown. The path that ran downhill began 0.44 eV above the surface before the step, and the way there wasn't calculated.", "values": [{"quantity": "barrier", "definition": "No saddle was found, in r²SCAN+rVV10. The other methods didn't test that.", "eV": null}, {"quantity": "reaction energy", "definition": "The energy of the products apart less that of the surface before the step. It's negative where the step releases energy. The surface after was relaxed from this path's end, and may not be in its lowest form.", "eV": {"r²SCAN+rVV10": 0.26, "HSE06-D3(BJ)": 0.11, "rev-vdW-DF2": 0.08, "RPBE": -1.32}, "agreement": "The slab's 3 methods with dispersion agree on the sign, and span 0.18 eV, or 69% of r²SCAN+rVV10's value. RPBE, without dispersion, has the opposite sign to r²SCAN+rVV10.", "zero_point_term_to_add_eV": {"r²SCAN+rVV10": -0.02}}, {"quantity": "reaction energy to the lowest product found", "definition": "The same equation's energy, to the lowest product of a separate search over sites and conformers, which a learned potential proposed and DFT relaxed. No path to that product was calculated. This case's series take this value. Its route or site, before it relaxed: at an OH bonded to three Zr, with that group's own hydrogen. In it Zr97 is bonded to O86, O113, O102, O92, O105 and O81; O113 is bonded to Zr120, Zr97 and Zr94.", "eV": {"r²SCAN+rVV10": 0.15, "HSE06-D3(BJ)": 0.01, "rev-vdW-DF2": 0.01, "RPBE": -1.52}, "agreement": "The slab's 3 methods with dispersion agree on the sign, and span 0.14 eV, or 93% of r²SCAN+rVV10's value. RPBE, without dispersion, has the opposite sign to r²SCAN+rVV10."}, {"quantity": "reaction energy before anything leaves", "definition": "The energy of the path's end less that of the surface before the step.", "eV": {"r²SCAN+rVV10": -1.12, "HSE06-D3(BJ)": -1.23, "rev-vdW-DF2": -1.17, "RPBE": -1.44}, "agreement": "The slab's 3 methods with dispersion agree on the sign, and span 0.11 eV, or 10% of r²SCAN+rVV10's value. RPBE, without dispersion, has the same sign as r²SCAN+rVV10.", "zero_point_term_to_add_eV": {"r²SCAN+rVV10": 0.05}}, {"quantity": "desorption energy of what leaves", "definition": "The energy of the products apart less that of the path's end. It includes the surface's relaxation afterwards, and no barrier to it was searched for.", "eV": {"r²SCAN+rVV10": 1.38, "HSE06-D3(BJ)": 1.34, "rev-vdW-DF2": 1.25, "RPBE": 0.12}, "agreement": "The slab's 3 methods with dispersion agree on the sign, and span 0.13 eV, or 9% of r²SCAN+rVV10's value. RPBE, without dispersion, has the same sign as r²SCAN+rVV10.", "zero_point_term_to_add_eV": {"r²SCAN+rVV10": -0.08}}], "notes": ["HSE06-D3(BJ)'s exact exchange is on VASP's coarser grid (PRECFOCK = Fast). "], "states": {"about": "All of these are r²SCAN+rVV10's, unless a key names another method. An atom's number is its place in the cell, and a bonded neighbour is any atom within about 1.3 times the sum of the covalent radii, which at a saddle can be a mere contact. Energies count from the surface before the step, with any arriving gas far away. A slab's gap and edges are those of the whole thin slab at its k-points, surface states and underside included, so they aren't the material's own. Where a molecule has no bound empty level, its LUMO is a state of its box. The dipole is the whole cell's, and is positive where its positive end is on top. Bader's charges are from VASP's smooth valence density, in basins that critic2 found, and in tests lay up to 0.23 e from those of our DFT code (about 6% of Si's, and 10% of H's). Bader's charges are left out where their basins were doubtful, and on a slab with covalent bonds between like atoms, where their signs can mislead. Hirshfeld's are on another scale, and are usually several times smaller. ", "in_order": [{"state": "the surface before the step", "is": "a minimum", "energy_eV": 0.0, "lengths_Å": {"H116–N132": 5.05, "O113–H116": 0.96, "Zr99–N132": 2.57, "Zr120–N132": 2.3}, "bonded_neighbours_Å": {"Zr99": "O107 2.00, O89 2.07, O103 2.18, O88 2.18, O115 2.20, O83 2.49, N132 2.57", "O113": "H116 0.96, Zr94 2.19, Zr120 2.21, Zr97 2.25", "H116": "O113 0.96", "Zr120": "O105 2.12, O103 2.13, O113 2.21, N132 2.30, N141 2.41, C122 2.55, C123 2.56, C121 2.58, C124 2.59, C125 2.61", "N132": "C131 1.47, C133 1.47, Zr120 2.30, Zr99 2.57"}, "hirshfeld_charges_e": {"O113": -0.35, "H116": 0.14, "N132": -0.26}, "gap_eV": {"r²SCAN+rVV10": 3.05, "HSE06-D3(BJ)": 4.01}, "band_edges_from_the_vacuum_eV": {"r²SCAN+rVV10": {"highest_filled": -5.28, "lowest_empty": -2.23}, "HSE06-D3(BJ)": {"highest_filled": -5.85, "lowest_empty": -1.84}}, "dipole_e_Å": 0.28}, {"state": "the path's start", "is": "no minimum, but the point from which DFT's free relaxation began, as the potential's search placed it", "energy_eV": 0.44, "lengths_Å": {"H116–N132": 2.51, "O113–H116": 0.96, "Zr99–N132": 5.11, "Zr120–N132": 2.15}}, {"state": "the path's end", "is": "a minimum", "energy_eV": -1.12, "lengths_Å": {"H116–N132": 1.03, "O113–H116": 2.25, "Zr99–N132": 5.07, "Zr120–N132": 2.52}, "bonded_neighbours_Å": {"Zr99": "O107 1.99, O88 2.08, O89 2.09, O103 2.10, O115 2.20, O83 2.30", "O113": "Zr94 2.05, Zr120 2.06, Zr97 2.10", "H116": "N132 1.03", "Zr120": "O113 2.06, O105 2.06, O103 2.11, N141 2.37, N132 2.52, C123 2.55, C124 2.58, C122 2.59, C125 2.63, C121 2.63", "N132": "H116 1.03, C133 1.47, C131 1.47, Zr120 2.52"}, "hirshfeld_charges_e": {"O113": -0.46, "H116": 0.08, "N132": -0.13}, "gap_eV": {"r²SCAN+rVV10": 3.13, "HSE06-D3(BJ)": 4.1}, "dipole_e_Å": 0.51}, {"state": "the surface after the step", "is": "a minimum", "bonded_neighbours_Å": {"Zr99": "O107 1.99, O88 2.08, O89 2.10, O103 2.10, O115 2.20, O83 2.29", "O113": "Zr120 2.01, Zr94 2.07, Zr97 2.17", "Zr120": "O105 1.97, O113 2.01, O103 2.12, N141 2.34, C124 2.53, C123 2.53, C125 2.59, C122 2.59, C121 2.62"}, "hirshfeld_charges_e": {"O113": -0.46}, "gap_eV": {"r²SCAN+rVV10": 3.15, "HSE06-D3(BJ)": 4.14}, "band_edges_from_the_vacuum_eV": {"r²SCAN+rVV10": {"highest_filled": -5.36, "lowest_empty": -2.21}, "HSE06-D3(BJ)": {"highest_filled": -5.95, "lowest_empty": -1.81}}, "dipole_e_Å": 0.29}, {"state": "the leaving gas", "is": "a molecule of C₂H₇N", "lengths_Å": {"H116–N132": 1.01}, "bonded_neighbours_Å": {"H116": "N132 1.01", "N132": "H116 1.01, C133 1.45, C131 1.45"}, "bader_charges_e": {"H116": 0.39, "N132": -1.14}, "hirshfeld_charges_e": {"H116": 0.1, "N132": -0.17}, "homo_lumo_gap_eV": {"r²SCAN+rVV10": 5.13, "HSE06-D3(BJ)": 5.61}}]}, "structures": {"about": "Positions in Å of the reacting groups and the atoms that hold them, with the vacuum along +z. The slab is periodic in its plane, so two bonded atoms may be printed a cell apart. The minima and saddles are r²SCAN+rVV10's.", "the path's start": "O83 7.91 6.52 14.22; O88 8.38 3.97 14.53; O89 10.22 6.95 15.28; Zr94 11.91 2.81 15.59; Zr97 3.89 5.46 15.95; Zr99 9.02 5.37 15.91; O103 10.77 4.34 16.67; O107 7.57 6.43 16.76; O113 13.18 3.78 17.06; O115 8.08 3.82 17.12; H116 13.58 3.12 17.63; Zr120 11.93 5.12 18.29; C131 11.15 2.25 19.36; N132 12.00 3.40 19.57; C133 12.62 3.32 20.86; H134 10.67 2.29 18.38; H135 11.71 1.30 19.40; H136 10.36 2.19 20.12; H137 13.16 4.24 21.08; H138 13.33 2.48 20.94; H139 11.87 3.17 21.66", "the path's end": "O83 7.88 6.52 14.23; O88 8.36 3.97 14.52; O89 10.18 6.98 15.30; Zr94 11.95 2.84 15.57; Zr97 3.85 5.42 15.95; Zr99 8.96 5.39 15.92; O103 10.64 4.35 16.63; O107 7.51 6.44 16.78; O113 13.08 3.87 16.93; O115 7.99 3.82 17.11; H116 12.44 2.32 18.44; Zr120 11.93 5.08 18.14; C131 10.55 2.10 19.08; N132 11.86 2.77 19.16; C133 12.49 2.50 20.46; H134 10.19 2.15 18.05; H135 10.63 1.04 19.37; H136 9.83 2.60 19.73; H137 13.46 3.00 20.52; H138 12.63 1.42 20.60; H139 11.86 2.88 21.26"}, "run_times": ["search for the lowest product with the learned potential PET-MAD and D3(BJ), 2 runs (148 to 158 atoms): 557 to 1,166 s each on 16 vCPUs (AMD EPYC, Intel Xeon).", "first guesses at the step's saddles with the learned potential PET-MAD and D3(BJ), 2 runs (148 to 158 atoms): 805 to 906 s each on 16 vCPUs (AMD EPYC).", "relaxations with a learned potential, and not DFT, 2 runs (138 to 148 atoms): 25 to 65 s each on one shared H100.", "checks of the proposed structures with the learned potential PET-MAD and D3(BJ), 3 runs (148 to 158 atoms): 76 to 268 s each on 8 vCPUs (AMD EPYC, Intel Xeon).", "r²SCAN+rVV10 relaxation in VASP, with the learned potential PET-MAD choosing the steps, 11 runs (120 to 148 atoms): 383 to 947 s each on 32 vCPUs (AMD EPYC, Intel Xeon).", "r²SCAN+rVV10 single point in VASP, after a rough start in RPBE, 13 runs (120 to 148 atoms): 282 to 951 s each on 32 vCPUs (AMD EPYC, Intel Xeon).", "r²SCAN+rVV10 relaxation of a molecule in VASP, with the learned potential PET-MAD choosing the steps, 3 runs (10 to 38 atoms): 124 to 7,371 s each on 8 vCPUs (AMD EPYC).", "r²SCAN+rVV10 single point of a molecule in VASP, after a rough start in RPBE, 3 runs (10 to 38 atoms): 170 to 774 s each on 8 vCPUs (AMD EPYC).", "search for the step's paths with the learned potential PET-MAD and D3(BJ) (148 atoms): 4,941 s on 16 vCPUs (Intel Xeon).", "searches for saddles and their ends with a learned potential, and not DFT, 3 runs (148 atoms): 20 to 199 s each on one shared H100.", "turning groups about their bonds, with no energies: 3 s on 4 vCPUs (Intel Xeon).", "r²SCAN+rVV10 search for saddles and their ends in VASP, with the learned potential PET-MAD choosing the steps (148 atoms): 8,763 s on 32 vCPUs (AMD EPYC).", "rev-vdW-DF2 single point in VASP, after a rough start in RPBE, 4 runs (138 to 148 atoms): 211 to 295 s each on 16 vCPUs (Intel Xeon).", "RPBE single point in VASP, after a rough start in RPBE, 4 runs (138 to 148 atoms): 180 to 226 s each on 16 vCPUs (Intel Xeon).", "HSE06-D3(BJ) single point in VASP, after a rough start in RPBE, 4 runs (138 to 148 atoms): 957 to 1,402 s each on 32 vCPUs (AMD EPYC, Intel Xeon).", "rev-vdW-DF2 single point of a molecule in VASP, after a rough start in RPBE (10 atoms): 66 s on 8 vCPUs (AMD EPYC).", "RPBE single point of a molecule in VASP, after a rough start in RPBE (10 atoms): 33 s on 8 vCPUs (AMD EPYC).", "HSE06-D3(BJ) single point of a molecule in VASP, after a rough start in RPBE (10 atoms): 47 s on 8 vCPUs (AMD EPYC).", "r²SCAN+rVV10 force constants by finite differences in VASP, 3 runs (138 to 148 atoms): 3,177 to 10,507 s each on 32 vCPUs (AMD EPYC, Intel Xeon).", "r²SCAN+rVV10 force constants by finite differences in VASP (10 atoms): 1,930 s on 8 vCPUs (AMD EPYC)."]}